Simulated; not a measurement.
{"series": "dissociative adsorption, as the site changes (reaction: BH₃(g) → BH₂* + H*; crystal: Si; face: (001)-2×1; cover of the other sites: none)", "what_changes": "the site", "about": "These values are gathered from the members' own records, and the series may have further members that aren't given here. A pair of members is compared in the methods that have both. The methods disagree on it if two put it in opposite orders, each by more than any stated margin, and it's otherwise too close to tell if one is within that margin. Signs are counted likewise. A percentage is null where the mean size is within the margin. Agreement between methods doesn't show that they're right.", "quantities": [{"quantity": "the saddle's energy from the gas, in eV", "methods_and_checks": ["Plane-wave PAW DFT on slabs in the DFT code, with no zero-point terms. A learned potential proposed the structures, r²SCAN+rVV10 converged them, and any other method is a single point on those. This sort of step missed our check against measurements. Against 3 measured activation energies of hydrides' and HCl's sticking on Si(001) and Ge(001), with zero-point terms added and the lowest of our mechanisms for each, r²SCAN+rVV10 was off by 0.33 eV on average (98% of their mean size), and too low in each. On the same structures the error was 0.26 eV (77%) in HSE06-D3(BJ), 0.21 eV (62%) in rev-vdW-DF2, 0.19 eV (57%) in RPBE. An apparent activation energy of sticking is only a rough measure of the saddle's energy from the gas. RPBE has no dispersion term, so can put a state that dispersion binds, as it does a large adsorbed molecule, far too high. The methods' agreement is therefore also counted without it."], "members": [{"member": "at facing atoms of two dimer rows (bare Si and bare Si)", "note": "Its own record lists a doubt.", "r²SCAN+rVV10": -0.75, "HSE06-D3(BJ)": -0.64, "rev-vdW-DF2": -0.75, "RPBE": -0.35}, {"member": "at neighbouring atoms of two dimers in one row (bare Si and bare Si)", "note": "Only a later part of the step has a saddle."}, {"member": "at the two atoms of one dimer (bare Si and bare Si)", "note": "Its own record lists a doubt. In its lowest product a fragment is also bonded to a further atom of the surface, and other members may have missed such a form.", "r²SCAN+rVV10": -2.11, "HSE06-D3(BJ)": -2.06, "rev-vdW-DF2": -1.88, "RPBE": -1.56}], "agreement": {"margin": 0.03, "all methods but RPBE": {"on_each_member's_sign": {"agree": 2, "disagree": 0}, "on_each_pair's_order": {"agree": 1, "disagree": 0}}, "all methods": {"on_each_member's_sign": {"agree": 2, "disagree": 0}, "on_each_pair's_order": {"agree": 1, "disagree": 0}}, "HSE06-D3(BJ) against r²SCAN+rVV10": {"on_each_member's_sign": {"agree": 2, "disagree": 0}, "on_each_pair's_order": {"agree": 1, "disagree": 0}, "mean_difference": 0.08, "mean_absolute_difference_as_percent_of_the_mean_size": 5.6, "mean_absolute_difference_in_changes_between_members_as_percent_of_their_mean_size": 4.4}, "rev-vdW-DF2 against r²SCAN+rVV10": {"on_each_member's_sign": {"agree": 2, "disagree": 0}, "on_each_pair's_order": {"agree": 1, "disagree": 0}, "mean_difference": 0.115, "mean_absolute_difference_as_percent_of_the_mean_size": 8.0, "mean_absolute_difference_in_changes_between_members_as_percent_of_their_mean_size": 16.9}, "RPBE against r²SCAN+rVV10": {"on_each_member's_sign": {"agree": 2, "disagree": 0}, "on_each_pair's_order": {"agree": 1, "disagree": 0}, "mean_difference": 0.475, "mean_absolute_difference_as_percent_of_the_mean_size": 33.2, "mean_absolute_difference_in_changes_between_members_as_percent_of_their_mean_size": 11.0}}}, {"quantity": "the adsorption energy, in eV"}, {"quantity": "the reaction energy, in eV", "methods_and_checks": ["Plane-wave PAW DFT on slabs in the DFT code, with no zero-point terms. A learned potential proposed the structures, r²SCAN+rVV10 converged them, and any other method is a single point on those. This sort of step missed our check against measurements. Against 3 measured activation energies of hydrides' and HCl's sticking on Si(001) and Ge(001), with zero-point terms added and the lowest of our mechanisms for each, r²SCAN+rVV10 was off by 0.33 eV on average (98% of their mean size), and too low in each. On the same structures the error was 0.26 eV (77%) in HSE06-D3(BJ), 0.21 eV (62%) in rev-vdW-DF2, 0.19 eV (57%) in RPBE. An apparent activation energy of sticking is only a rough measure of the saddle's energy from the gas. RPBE has no dispersion term, so can put a state that dispersion binds, as it does a large adsorbed molecule, far too high. The methods' agreement is therefore also counted without it."], "members": [{"member": "at facing atoms of two dimer rows (bare Si and bare Si)", "note": "Its own record lists a doubt.", "r²SCAN+rVV10": -2.58, "HSE06-D3(BJ)": -2.34, "rev-vdW-DF2": -2.18, "RPBE": -1.83}, {"member": "at neighbouring atoms of two dimers in one row (bare Si and bare Si)", "note": "Its own record lists a doubt. In its lowest product a fragment is also bonded to a further atom of the surface, and other members may have missed such a form.", "r²SCAN+rVV10": -2.64, "HSE06-D3(BJ)": -2.43, "rev-vdW-DF2": -2.27, "RPBE": -1.91}, {"member": "at the two atoms of one dimer (bare Si and bare Si)", "note": "Its own record lists a doubt. In its lowest product a fragment is also bonded to a further atom of the surface, and other members may have missed such a form.", "r²SCAN+rVV10": -2.48, "HSE06-D3(BJ)": -2.36, "rev-vdW-DF2": -2.23, "RPBE": -1.83}], "agreement": {"margin": 0.03, "all methods but RPBE": {"on_each_member's_sign": {"agree": 3, "disagree": 0}, "on_each_pair's_order": {"agree": 2, "disagree": 1}}, "all methods": {"on_each_member's_sign": {"agree": 3, "disagree": 0}, "on_each_pair's_order": {"agree": 2, "disagree": 1}}, "HSE06-D3(BJ) against r²SCAN+rVV10": {"on_each_member's_sign": {"agree": 3, "disagree": 0}, "on_each_pair's_order": {"agree": 2, "disagree": 0, "too_close_to_tell": 1}, "mean_difference": 0.19, "mean_absolute_difference_as_percent_of_the_mean_size": 7.4, "mean_absolute_difference_in_changes_between_members_as_percent_of_their_mean_size": 75.0}, "rev-vdW-DF2 against r²SCAN+rVV10": {"on_each_member's_sign": {"agree": 3, "disagree": 0}, "on_each_pair's_order": {"agree": 2, "disagree": 1}, "mean_difference": 0.34, "mean_absolute_difference_as_percent_of_the_mean_size": 13.2, "mean_absolute_difference_in_changes_between_members_as_percent_of_their_mean_size": 93.7}, "RPBE against r²SCAN+rVV10": {"on_each_member's_sign": {"agree": 3, "disagree": 0}, "on_each_pair's_order": {"agree": 2, "disagree": 0, "too_close_to_tell": 1}, "mean_difference": 0.71, "mean_absolute_difference_as_percent_of_the_mean_size": 27.7, "mean_absolute_difference_in_changes_between_members_as_percent_of_their_mean_size": 62.5}}}]}